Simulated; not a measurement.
{"formula": "Sc2NiPt", "space_group": "P4/mmm", "property": "relaxed structure and formation energy", "method": {"name": "r²SCAN", "program": "dft", "known_error": "On alloys and other crystals with few anions or none in our tests, it missed measured formation enthalpies by 0.05 eV per atom and volumes by 1.5% on average. Its competing phases and elements may have used any of our builds. Put on one zero, their energies agreed within 0.13 meV per atom in nine of ten, but about one magnetic run in fifty ended in another state."}, "notes": ["A learned potential took the relaxation's first steps, and DFT finished it. No distortion of lower symmetry was looked for, except any that an order of spins or orbitals brings, so the crystal may be unstable against one.", "The values with spin–orbit coupling rest on a further run, with no atom moved. All the others leave it out.", "The hull is built from a list of measured and predicted phases of these elements, in the same method. Most of those were relaxed by a learned potential and then loosely by DFT, which in a few left the potential's cell as it was.", "In our tests the cohesive energies of 22 transition metals missed by 0.4 eV per atom on average, and a compound carries its elements' errors in proportion.", "The states at the Fermi level are averaged over about 0.1 eV.", "The formation energy is relative to hcp Sc (ferromagnetic in r²SCAN, unlike the real metal; the moments lower that metal by about 40 meV per Sc atom), ferromagnetic fcc Ni and fcc Pt."], "values": {"formation_energy_eV_per_atom": -0.894, "energy_above_hull_meV_per_atom": 12, "cohesive_energy_eV_per_atom": 5.49, "band_gap_eV": 0.0, "states_at_fermi_level_per_eV_per_atom": 0.61, "unenhanced_sommerfeld_coefficient_mJ_per_K2_per_mol_of_atoms": 1.45, "density_g_per_cm3": 8.51, "volume_Å3_per_atom": 16.76, "magnetic_order": "none", "formation_energy_with_spin_orbit_eV_per_atom": -0.885, "band_gap_with_spin_orbit_eV": 0.0, "states_at_fermi_level_with_spin_orbit_per_eV_per_atom": 0.61, "dimensions_of_bonding": 3, "is_polar": false, "nearest_neighbours_Å": {"Sc–Ni": 2.79, "Sc–Pt": 2.79}, "neighbours": {"Sc": "4 Ni at 2.79 Å, 4 Pt at 2.79 Å and 6 Sc (4 at 3.20 and 2 at 3.27 Å)", "Ni": "8 Sc at 2.79 Å, 4 Pt at 3.20 Å and 2 Ni at 3.27 Å", "Pt": "8 Sc at 2.79 Å, 4 Ni at 3.20 Å and 2 Pt at 3.27 Å"}, "lowest_mixture_of_other_formulas": [{"formula": "Sc3Pt2", "space_group": "P-3m1", "share_of_atoms": 0.625, "formation_energy_eV_per_atom": -1.157, "structure_is_from": "OQMD"}, {"formula": "ScNi2", "space_group": "Fd-3m", "share_of_atoms": 0.375, "formation_energy_eV_per_atom": -0.488, "structure_is_from": "the Materials Project"}], "energy_above_that_mixture_meV_per_atom": 12}, "structure": {"cell": {"a": 4.531, "c": 3.266}, "sites": [["Sc", "2e", 0, 0.5, 0.5], ["Ni", "1a", 0, 0, 0], ["Pt", "1c", 0.5, 0.5, 0]], "relaxed_in": "r²SCAN", "before_relaxation": {"source": "a calculated one from the Open Quantum Materials Database", "space_group": "P4/mmm", "cell": {"a": 4.546, "c": 3.283}, "sites": [["Sc", "2e", 0, 0.5, 0.5], ["Ni", "1a", 0, 0, 0], ["Pt", "1c", 0.5, 0.5, 0]]}}, "notes_on_the_results": {"notes": ["Another structure of this formula, one from the Materials Project in space group Fm-3m, lies 11 meV per atom below the crystal. That structure has a formation energy of −0.906 eV per atom and 16.7 Å³ per atom, and is listed with 4 atoms in its primitive cell. On its own mesh of k-points, that structure's gap is zero in r²SCAN.", "No lower state came from starting with parallel or opposed spins. The first, coarse run had moments, which died in the relaxation."]}, "run_times": {"relaxation_and_ground_state": ["The learned potential PET-OMat, first guess at the structure, which DFT may not use (4 atoms): 9 s on 4 vCPUs (AMD EPYC).", "r²SCAN single point, 10 runs: from 5 s (4 atoms, 512 k-points, light settings) to 25 s (8 atoms, 224 k-points, spin-polarised, light settings) on 4 vCPUs (AMD EPYC), summing to 1.9 min.", "r²SCAN relaxation, 2 runs (4 atoms, 512 k-points, spin-polarised, 4 steps): 13 to 14 s each on 4 vCPUs (AMD EPYC).", "r²SCAN relaxation (4 atoms, 3,146 k-points, 5 steps): 10 s on 16 vCPUs (AMD EPYC).", "r²SCAN single point with band energies (4 atoms, 648 k-points, bands at 273 k-points): 12 s on 4 vCPUs (AMD EPYC).", "r²SCAN single point with density of states (4 atoms, 2,662 k-points): 18 s on 4 vCPUs (AMD EPYC).", "r²SCAN+SOC single point with density of states (4 atoms, 2,662 k-points): 23 s on 16 vCPUs (AMD EPYC).", "Together these used 21 vCPU-minutes."]}}